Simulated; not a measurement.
{"formula": "Ti2Co2CuAl5", "space_group": "P4/mbm", "property": "relaxed structure and formation energy", "method": {"name": "r²SCAN", "program": "dft", "known_error": "On alloys and other crystals with few anions or none in our tests, it missed measured formation enthalpies by 0.05 eV per atom and volumes by 1.5% on average. Its competing phases and elements may have used any of our builds. Put on one zero, their energies agreed within 0.13 meV per atom in nine of ten, but about one magnetic run in fifty ended in another state."}, "notes": ["A learned potential took the relaxation's first steps, and DFT finished it. No distortion of lower symmetry was looked for, except any that an order of spins or orbitals brings, so the crystal may be unstable against one.", "The hull is built from a list of measured and predicted phases of these elements, in the same method. Most of those were relaxed by a learned potential and then loosely by DFT, which in a few left the potential's cell as it was.", "In our tests the cohesive energies of 22 transition metals missed by 0.4 eV per atom on average, and a compound carries its elements' errors in proportion.", "The states at the Fermi level are averaged over about 0.1 eV.", "A label such as Al1 counts that element's sites, in the structure's order.", "The formation energy is relative to ω-Ti (lower in r²SCAN than its usual form), ferromagnetic fcc Co (lower in r²SCAN than its usual form), fcc Cu and fcc Al.", "Our list of phases has no other structure of this formula, so none was compared.", "r²SCAN puts the magnetic metals Cr, Fe and Co too low in energy beside many of their compounds, so one that has been made can seem unstable, most of all where that element is among its competing phases. In our tests, the formation energies of CoSb, Co₂P, Zr₂Co, HfCo₂, FeGe, FeSi and Cr₃Si lay about 0.1 to 0.2 eV per atom above measured ones, but those of Pt's alloys with Cr or Fe (CrPt₃, FePt, FePt₃ and Fe₃Pt) lay about as far below."], "values": {"formation_energy_eV_per_atom": -0.368, "energy_above_hull_meV_per_atom": 118, "cohesive_energy_eV_per_atom": 4.44, "band_gap_eV": 0.0, "states_at_fermi_level_per_eV_per_atom": 0.35, "unenhanced_sommerfeld_coefficient_mJ_per_K2_per_mol_of_atoms": 0.83, "density_g_per_cm3": 4.86, "volume_Å3_per_atom": 14.07, "magnetic_order": "none", "dimensions_of_bonding": 3, "is_polar": false, "nearest_neighbours_Å": {"Co–Al": 2.38, "Ti–Co": 2.51, "Cu–Al": 2.68}, "neighbours": {"Ti": "3 Co (1 at 2.51 and 2 at 2.55 Å), 10 Al (2 at 2.87, 4 at 2.92 and 4 at 3.02 Å) and 2 Cu at 3.15 Å", "Co": "6 Al (2 at 2.38 and 4 at 2.48 Å), 3 Ti (1 at 2.51 and 2 at 2.55 Å) and 1 Co at 2.81 Å", "Cu": "8 Al at 2.68 Å and 4 Ti at 3.15 Å", "Al1": "4 Co at 2.38 Å, 4 Al at 2.58 Å and 4 Ti at 2.87 Å", "Al2": "2 Co at 2.48 Å, 4 Al (1 at 2.58, 2 at 2.64 and 1 at 2.71 Å), 2 Cu at 2.68 Å and 4 Ti (2 at 2.92 and 2 at 3.02 Å)"}, "shortest_distances_of_other_pairs_Å": {"Co–Cu": 3.43, "Ti–Ti": 3.85, "Cu–Cu": 3.85}, "lowest_mixture_of_other_formulas": [{"formula": "Ti2CuAl5", "space_group": "P4/mmm", "share_of_atoms": 0.526, "formation_energy_eV_per_atom": -0.44, "structure_is_from": "our own calculations"}, {"formula": "Co2TiAl", "space_group": "Fm-3m", "share_of_atoms": 0.251, "formation_energy_eV_per_atom": -0.604, "structure_is_from": "the Materials Project"}, {"formula": "CoAl", "space_group": "Pm-3m", "share_of_atoms": 0.149, "formation_energy_eV_per_atom": -0.537, "structure_is_from": "the Materials Project"}, {"formula": "TiCu6Al6", "space_group": "Immm", "share_of_atoms": 0.074, "formation_energy_eV_per_atom": -0.312, "structure_is_by_analogy": true}], "energy_above_that_mixture_meV_per_atom": 118}, "structure": {"cell": {"a": 8.55, "c": 3.85}, "sites": [["Ti", "4g", 0.176, 0.676, 0], ["Co", "4g", 0.3837, 0.8837, 0], ["Cu", "2a", 0, 0, 0], ["Al", "2c", 0, 0.5, 0.5], ["Al", "8j", 0.0696, 0.2067, 0.5]], "relaxed_in": "r²SCAN", "before_relaxation": {"source": "a calculated one from the Alexandria database", "space_group": "P4/mbm", "cell": {"a": 8.618, "c": 3.875}, "sites": [["Ti", "4g", 0.1764, 0.6764, 0], ["Co", "4g", 0.3832, 0.8832, 0], ["Cu", "2a", 0, 0, 0], ["Al", "2c", 0, 0.5, 0.5], ["Al", "8j", 0.0695, 0.2064, 0.5]]}}, "notes_on_the_results": {"notes": ["No lower state came from starting with parallel or opposed spins."]}, "run_times": {"relaxation_and_ground_state": ["The learned potential PET-OMat, first guess at the structure, which DFT may not use (20 atoms): 10 s on 4 vCPUs (Intel Xeon).", "r²SCAN single point, 6 runs (20 atoms): from 15 s (108 k-points, light settings) to 31 s (108 k-points, spin-polarised, light settings) on 4 vCPUs (Intel Xeon), summing to 2.6 min.", "r²SCAN single point, 5 runs (spin-polarised, light settings): from 19 s to 28 s (both of those: 40 atoms, 54 k-points) on 16 vCPUs, summing to 2.0 min.", "r²SCAN relaxation (20 atoms, 126 k-points, 5 steps): 10 s on 16 vCPUs (AMD EPYC).", "r²SCAN single point with band energies (20 atoms, 160 k-points, bands at 103 k-points): 36 s on 16 vCPUs (Intel Xeon).", "Together these used 56 vCPU-minutes."]}}